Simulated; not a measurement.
{"film": "amorphous In–Ga–Zn oxide (In:Ga:Zn = 2:2:1)", "defect": "one added H", "method": "Plane-wave PAW DFT in VASP 6.6.1, with the potentials In_d, Ga_d_GW, Zn, O and H, at 450 eV, in a periodic amorphous cell of about 72 metal atoms, made self-consistent at the one k-point (¼, ¼, ¼). Each run begins with a rough one in PBEsol, which in a charged cell gives a BRMIX warning, as it starts from neutral atoms. Every run is a single point at a structure that r²SCAN relaxed in our DFT code, in a cell that a learned potential had quenched. A defect's structure is a minimum from a search about one site. It needn't be the lowest there, nor its charge the stable one. The cell has one defect for about 100 O, and a uniform background cancels any charge. Its O are matched to the perfect film's by the least movement, which also names any vacant site, and a distance from the defect is from the nearest of that site and its H. The O K edge is the absorption of X-rays by one O's 1s electron, in the dipole approximation, as the mean of three polarisations. The cell is made self-consistent, without spin, with a whole 1s electron or half of one taken from that O and from the cell, in the meta-GGA r²SCAN or LAK. With that density held, the empty levels are found at four special k-points. A line's energy is its level, plus the cost in total energy of the whole hole in the same functional, plus one constant for each method, which puts crystalline ZnO's highest peak at 537.6 eV, the median of seven published spectra, which span 1.1 eV. Lines are Gaussians, 1 eV wide at half height, and there are no vibrations or excitations of a second electron. Everything is for 528 to 548 eV. The edge is where the cross-section first reaches 0.25 Mb, the mean energy is weighted by it, and a peak is a maximum that stands out by 3% of the highest. An initial-state shift is the depth of r²SCAN's 1s level with no hole, less the mean in the perfect cell. For that, the levels of the half of the atoms that lie furthest from the defect are aligned with the perfect cell's. The O is the hydroxyl's, or at a vacancy the one within 4 Å whose level the vacancy changes most, up or down. It's compared with the O at the same site of the perfect film. A film's spectrum would be the mean over all its O. The initial-state shifts aren't corrected for the charged defect's periodic images or background. In, Ga and Zn count as bonded to O within 2.65, 2.35 and 2.5 Å, and to H within 2.45, 2.2 and 2.25, and H to O within 1.3.", "film's_making": "The film is modelled by 8 cubic, periodic and stoichiometric cells of 168 atoms, with no surface and no hydrogen of their own. A learned potential cooled each from a melt, at 10 K/ps from 1,900 to 700 K, at no pressure. r²SCAN relaxed the cells to zero pressure, though a cube keeps a shear stress of about 1 GPa, and aged them: it put a vacancy (neutral, and +2) or a proton at each O, or a hydride beside each metal atom, relaxed, undid that and relaxed again, and kept any form that was over 0.04 eV lower with no O–O or metal–metal bond. A wider search can still find lower ones. A sputtered or ALD film isn't made so, and its structure may differ.", "known_errors": "At three sites in r²SCAN with a whole hole, a 3×3×3 mesh in place of the four k-points changed the cross-section by 1% on average, and moved the edge and peaks by at most 0.1 eV, though a faint peak can come or go. No larger cell was tried, and no second code has repeated a spectrum.", "lab_check": "Six measured peaks of crystalline β-Ga₂O₃, In₂O₃ and Mg(OH)₂ were compared with our nearest ones. On the scale that we had fixed beforehand, from the highest peaks of ZnO and MgO, r²SCAN's with a whole hole were 1.0 eV off on average, or 30% of the peaks' spacing, which misses our bar of 15%. That matched different peaks of MgO, so after seeing the spectra we set the scale here on ZnO alone. On it the miss is 0.5 eV (15%) with a whole hole in either functional, which is no fresh test. Half a hole does as well on the oxides, but gives no separate first peak in the hydroxide. The heights weren't checked, and we found no measured spectrum of a film like these or of a defect.", "series": "O K edges: added H atoms in amorphous In–Ga–Zn oxide (In:Ga:Zn = 2:2:1)", "cell": {"name": "cell 7, site 88", "atoms_with_no_defect": "In28 Ga28 Zn14 O98", "side_Å": 12.85, "film's_density_g/cm³": 5.88}, "charge": "+1", "hydrogen_is": "a hydroxyl", "atoms_within_4_Å_of_the_defect_or_described_below,_by_their_numbers_in_this_cell,_xyz_in_Å": "H 168: 0.00 0.00 0.00; O 151: 0.68 -0.66 0.24; O 117: -1.40 1.07 -0.83; O 113: -0.50 1.08 2.04; Zn 56: 1.51 0.26 1.83; In 8: 0.98 -1.40 -1.71; Zn 62: -1.61 -0.54 1.95; Ga 41: -1.24 2.26 0.66; O 135: 0.61 2.77 -0.07; O 96: 1.52 0.74 -2.36; Zn 61: -0.37 1.29 -2.60; O 82: -2.71 -1.15 0.48; O 97: -1.02 -2.37 -1.78; Ga 38: -3.02 0.62 -1.48; O 104: -0.31 -1.65 3.00; Ga 44: -2.15 -2.69 -0.34; O 131: 2.72 1.80 1.76; O 103: -0.82 -0.29 -3.66; O 88: 2.75 -2.60 -1.12; Ga 54: 1.79 3.34 1.28", "O": "atom 151", "is": "a hydroxyl's O", "neighbours_(and_how_many_O_each_metal_has)": "Zn at 2.02 Å (4 O), In at 2.12 Å (5 O); H at 0.978 Å", "from_the_defect_Å": 0.98, "in_the_perfect_film": "Zn at 1.90 Å (3 O), In at 2.05 Å (5 O), Zn at 2.09 Å (4 O)", "moved_from_there_Å": 0.39, "initial-state_shift_in_r²SCAN_eV": 0.73, "of_which_the_change_from_the_perfect_film_eV": 1.07, "absorption_in_the_perfect_film": {"cross-section_in_Mb_at_every_0.5_eV_from_528_eV": {"r²SCAN, whole hole": "0.00 0.00 0.00 0.01 0.05 0.15 0.25 0.40 0.59 0.80 0.92 0.82 0.74 0.72 0.67 0.60 0.61 0.65 0.62 0.58 0.57 0.60 0.65 0.61 0.54 0.49 0.43 0.38 0.36 0.35 0.36 0.38 0.39 0.40 0.42 0.44 0.42 0.38 0.37 0.38 0.37", "r²SCAN, half a hole": "0.00 0.00 0.00 0.02 0.08 0.17 0.30 0.44 0.57 0.75 0.90 0.91 0.90 0.87 0.76 0.71 0.76 0.76 0.73 0.72 0.71 0.74 0.76 0.72 0.69 0.64 0.58 0.51 0.45 0.43 0.44 0.43 0.43 0.45 0.48 0.48 0.44 0.42 0.44 0.43 0.41", "LAK, whole hole": "0.00 0.00 0.00 0.01 0.08 0.17 0.26 0.44 0.66 0.86 0.88 0.76 0.73 0.70 0.63 0.57 0.60 0.66 0.62 0.56 0.53 0.56 0.61 0.58 0.51 0.46 0.41 0.37 0.35 0.34 0.35 0.38 0.39 0.40 0.41 0.42 0.40 0.37 0.36 0.37 0.35"}, "peaks_in_eV_(and_Mb)": {"r²SCAN, whole hole": "533.0 (0.92), 536.5 (0.66), 539.0 (0.65), 545.5 (0.44)", "r²SCAN, half a hole": "533.3 (0.92), 536.2 (0.77), 538.9 (0.76), 545.2 (0.49)", "LAK, whole hole": "532.8 (0.90), 536.5 (0.66), 539.0 (0.61), 545.4 (0.42)"}, "edge_eV": {"r²SCAN, whole hole": 530.99, "r²SCAN, half a hole": 530.81, "LAK, whole hole": 530.94}, "mean_energy_eV": {"r²SCAN, whole hole": 538.33, "r²SCAN, half a hole": 538.43, "LAK, whole hole": 538.24}}, "absorption_with_the_defect": {"cross-section_in_Mb_at_every_0.5_eV_from_528_eV": {"r²SCAN, whole hole": "0.00 0.00 0.00 0.00 0.00 0.00 0.00 0.01 0.06 0.15 0.24 0.37 0.52 0.69 0.82 0.94 1.07 1.12 1.25 1.24 1.05 0.95 0.88 0.75 0.64 0.57 0.51 0.44 0.43 0.39 0.35 0.37 0.41 0.43 0.45 0.42 0.35 0.33 0.35 0.34 0.31", "r²SCAN, half a hole": "0.00 0.00 0.00 0.00 0.00 0.00 0.00 0.02 0.07 0.16 0.28 0.37 0.44 0.54 0.64 0.73 0.77 0.77 0.76 0.90 1.06 1.16 1.33 1.34 1.15 0.92 0.72 0.64 0.59 0.52 0.50 0.51 0.53 0.59 0.57 0.45 0.40 0.42 0.41 0.37 0.35", "LAK, whole hole": "0.00 0.00 0.00 0.00 0.00 0.00 0.00 0.01 0.05 0.13 0.21 0.36 0.54 0.72 0.85 0.95 1.12 1.17 1.22 1.22 1.05 0.93 0.86 0.72 0.59 0.53 0.49 0.43 0.41 0.39 0.35 0.35 0.38 0.41 0.45 0.44 0.37 0.33 0.34 0.33 0.31"}, "peaks_in_eV_(and_Mb)": {"r²SCAN, whole hole": "537.2 (1.28), 545.0 (0.45)", "r²SCAN, half a hole": "539.2 (1.36), 544.7 (0.60)", "LAK, whole hole": "537.2 (1.24), 545.2 (0.45)"}, "edge_eV": {"r²SCAN, whole hole": 533.04, "r²SCAN, half a hole": 532.88, "LAK, whole hole": 533.16}, "mean_energy_eV": {"r²SCAN, whole hole": 539.13, "r²SCAN, half a hole": 539.79, "LAK, whole hole": 539.1}}, "change_from_the_perfect_film_eV": {"edge": {"r²SCAN, whole hole": 2.06, "r²SCAN, half a hole": 2.07, "LAK, whole hole": 2.22}, "mean energy": {"r²SCAN, whole hole": 0.8, "r²SCAN, half a hole": 1.35, "LAK, whole hole": 0.86}}, "run_times": ["r²SCAN ground state, with core levels and field gradients, in VASP, 2 runs (168 to 169 atoms): 848 to 879 s each on 16 vCPUs (AMD EPYC, Intel Xeon).", "r²SCAN single point with a core hole, and its absorption at that density, in VASP, 2 runs (168 to 169 atoms): 1,843 to 2,282 s each on 16 vCPUs (AMD EPYC).", "r²SCAN single point with half a core hole, and its absorption at that density, in VASP, 2 runs (168 to 169 atoms): 2,033 to 2,197 s each on 16 vCPUs (AMD EPYC, Intel Xeon).", "LAK single point with a core hole, and its absorption at that density, in VASP, 2 runs (168 to 169 atoms): 2,356 to 2,430 s each on 16 vCPUs (AMD EPYC, Intel Xeon).", "LAK ground state, with core levels and field gradients, in VASP, 2 runs (168 to 169 atoms): 844 to 892 s each on 16 vCPUs (AMD EPYC, Intel Xeon)."]}